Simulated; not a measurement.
{"formula": "Am", "space_group": "P6_3/mmc", "property": "optical response and colour of a metal", "method": {"name": "r²SCAN", "program": "dft", "known_error": "In our tests on 21 metals, its reflectance near 633 nm missed the measured one by 4 percentage points in the median, but by 19 to 28 in copper, TiN and AuAl₂, and in an earlier test by 38 in VN."}, "notes": ["The spectrum is that of independent particles, without local fields or spin–orbit coupling. The free electrons' damping isn't calculated, but taken as 0.1 eV. The transitions between bands are smeared by 0.1 eV, and their lifetimes, which would smooth peaks and dips, are left out.", "A reflectance is a flat surface's at normal incidence, and the colour is that of its mirror reflection in daylight. They and ε are means over polarisations. The film is free-standing and has that mean ε, and the sunlight is AM1.5G. The sphere is far smaller than the wavelength, and a value for a range is a mean over photon energy.", "The lowest plasmon is taken as the first energy at which ε₁ rises through zero with an ε₂ under 2, or under 5 if that zero is sharp. The strongest peak of energy loss can lie far higher. Over 8 eV ε₁ often grazes zero, so the plasmon can be many eV wide, and another zero could have counted. Its energy hasn't been tested against measurement.", "The remaining notes are on the crystal's structure and ground state.", "A partly filled 5f shell has several states in r²SCAN, and a calculation can end in one that is up to 0.1 eV per atom above the lowest, with another gap and another ranking of the magnetic orders. In our tests, r²SCAN's volumes for metals with moments on americium ran from 4 to 15% too large. In our tests against measurement, r²SCAN bound trivalent americium too weakly, by about 0.8 eV for each Am atom, and tetravalent by 0.4. So it can make americium divalent where it really isn't.", "The ground state's moments on americium are the spins alone, without the orbital moments that spin–orbit coupling brings. In trivalent americium, the usual kind, the orbital moment cancels the spin, so americium may really have no moment.", "DFT can miss strong correlation in the 5f bands of americium, so the real states at the Fermi level may be quite different.", "r²SCAN can give a metal moments that are too large, or that the real one lacks, and can choose the wrong order."], "caution": "Some of these results are doubtful; see the notes after them.", "structure": {"cell": {"a": 3.639, "c": 11.775}, "sites": [["Am", "2a", 0, 0, 0], ["Am", "2c", "1/3", "2/3", 0.25]], "relaxed_in": "r²SCAN", "starting_structure": "a measured one from the Crystallography Open Database"}, "values": {"unscreened_plasma_energy_of_free_electrons_eV": 2.42, "least_unscreened_plasma_energy_over_polarisations_eV": 2.32, "polarisation_of_plasmon_and_onset": "along c", "lowest_plasmon_eV": 8.32, "interband_onset_eV": null, "reflectance_percent": {"450 nm": 55, "550 nm": 55, "633 nm": 54, "650 nm": 53}, "permittivity_at_633_nm": {"ε1": 0.57, "ε2": 20}, "interband_ε2": {"0.5 eV": 52, "0.75 eV": 43, "1 eV": 35, "1.25 eV": 32, "1.5 eV": 25, "2 eV": 20, "3 eV": 12, "5 eV": 4.4}, "colour_CIELAB": {"L*": 79, "a*": -1, "b*": 0, "C*": 1}, "sunlight_absorbed_by_an_opaque_piece_percent": 42, "daylight_through_a_10_nm_film_percent": 23, "width_of_hyperbolic_range_eV": 0.0, "absorption_of_a_small_sphere_in_water_um2_per_um3": {"400 to 700 nm": 16, "700 to 1350 nm": 5.3}, "mean_interband_ε2_from_800_to_2500_nm": 36}, "ground_state": {"method": "r²SCAN", "program": "dft", "energy_above_hull_meV_per_atom": 0, "magnetic_order": "antiferromagnetic"}, "notes_on_the_results": {"notes": ["The free electrons' plasma energy is 2.42 eV (2.3 across c and 2.6 along c). The plasmon is given for light polarised along c, where the crystal conducts best. That polarisation's ε₁ first rises through zero at 0.34 eV, but with an ε₂ of 70 that is too damped to count as a plasmon. The lowest zero that is sharp, or has little loss, is the plasmon at 8.32 eV.", "For light polarised along c, the ε₂ of the transitions between bands is already over 1 at 0.3 eV, the lowest energy that is looked at, so no onset is given. A clear window, in which it stays under 1 just above the plasmon, is looked for only where the plasmon lies under 5 eV.", "At 633 nm, by axis, ε is 1.5 + 21i across c and −1.4 + 19i along c.", "The absorption of a small sphere of it in water has no strong, clear peak between 0.5 and 5 eV, but rises to 121 μm² per μm³ by 5 eV. The sphere's plasmon needs ε₁ near −3.5 and a small ε₂.", "From 1.73 eV to 2.06 eV, ε₁ is negative for one polarisation and positive for another, and that is the widest of several such stretches. But to count as hyperbolic it has to be larger in size than ε₂ in both, and no such range is 0.05 eV wide. Within that stretch it comes nearest at 1.82 eV, where ε is 1.7 + 20i across c and −1.6 + 19i along c.", "These are the figures of the magnetic order that is given, and can change much with that order. The plasma energy and colour can be far off if the moments are false. Correlation, which makes the electrons of a narrow f band heavier, is left out, so the real plasma energies are probably lower. Its magnetic order, with its orbitals, has less symmetry than the structure, and so adds to any difference between polarisations. Domains, or warmth, would average that part out. r²SCAN misplaces the f levels of Am, so the transitions from or to them are unreliable.", "The remaining notes are on the crystal's structure and ground state.", "Its volume ends 15% larger than in the measured structure from which it began, which is beyond the usual error.", "A non-collinear magnetic order, of which none was calculated, is likely to be lower.", "In its magnetic order, a distortion shifts atoms by up to 0.03 Å, which is averaged out in the structure that is given.", "Spin–orbit coupling takes the ground state's density of states at the Fermi level from 1.02 to 1.58 per eV per atom. So large a change may come from a sharp peak, and is then unreliable."]}, "run_times": {"this_property": ["r²SCAN single point with independent-particle optics (4 atoms, 1,944 k-points, 85 empty bands, k·p interpolation between the k-points, spin-polarised): 15 min on 16 vCPUs (AMD EPYC)."]}}